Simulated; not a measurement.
{"formula": "Sr5Ge2Sb2", "space_group": "Cmce", "property": "relaxed structure and formation energy", "method": {"name": "r²SCAN+rVV10", "program": "dft", "known_error": "On compounds with a large volume per atom in our tests, it missed measured formation enthalpies by 0.06 eV per atom and volumes by 1.7% on average. Its competing phases and elements may have used any of our builds. Put on one zero, their energies agreed within 0.13 meV per atom in nine of ten, but about one magnetic run in fifty ended in another state."}, "notes": ["A learned potential took the relaxation's first steps, and DFT finished it. No distortion of lower symmetry was looked for, except any that an order of spins or orbitals brings, so the crystal may be unstable against one.", "The values with spin–orbit coupling rest on a further run, with no atom moved and the spins started along c. All the others leave it out.", "The hull is built from a list of measured and predicted phases of these elements, in the same method. Most of those were relaxed by a learned potential and then loosely by DFT, which in a few left the potential's cell as it was.", "A label such as Sr1 counts that element's sites, in the structure's order.", "Our list of phases has no other structure of this formula, so none was compared.", "Its gap is called direct or indirect in the zone of the magnetic cell, which is twice as large as the crystal's primitive cell and folds its bands.", "r²SCAN+rVV10 can choose the wrong magnetic order, or give one to a crystal that really has none."], "caution": "Some of these results are doubtful; see the notes after them.", "structure": {"cell": {"a": 16.777, "b": 8.518, "c": 8.523}, "sites": [["Sr", "4a", 0, 0, 0], ["Sr", "16g", 0.142, 0.1713, 0.331], ["Ge", "8f", 0, 0.1018, 0.6019], ["Sb", "8d", 0.1981, 0, 0]], "relaxed_in": "r²SCAN+rVV10", "before_relaxation": {"source": "a calculated one from the Alexandria database", "space_group": "Cmce", "cell": {"a": 16.912, "b": 8.599, "c": 8.58}, "sites": [["Sr", "4a", 0, 0, 0], ["Sr", "16g", 0.1413, 0.172, 0.3306], ["Ge", "8f", 0, 0.1033, 0.6029], ["Sb", "8d", 0.1989, 0, 0]]}}, "values": {"formation_energy_eV_per_atom": -0.962, "energy_above_hull_meV_per_atom": 66, "cohesive_energy_eV_per_atom": 3.57, "band_gap_eV": 0.19, "gap_is_direct": false, "least_direct_gap_eV": 0.3, "density_g_per_cm3": 4.51, "volume_Å3_per_atom": 33.83, "magnetic_order": "antiferromagnetic", "kind_of_order_is_decided_in_this_method": true, "net_moment_μB_per_formula_unit": 0.0, "formation_energy_with_spin_orbit_eV_per_atom": -0.963, "band_gap_with_spin_orbit_eV": 0.17, "dimensions_of_bonding": 3, "is_polar": false, "nearest_neighbours_Å": {"Ge–Ge": 2.45, "Sr–Sb": 3.29}, "neighbours": {"Sr1": "2 Sb at 3.32 Å, 4 Ge at 3.50 Å and 8 Sr (4 at 3.95 and 4 at 3.97 Å)", "Sr2": "3 Sb (1 at 3.29, 1 at 3.31 and 1 at 3.38 Å), 3 Ge (1 at 3.37, 1 at 3.38 and 1 at 3.64 Å) and 3 Sr (1 at 3.88, 1 at 3.95 and 1 at 3.97 Å)", "Ge": "1 Ge at 2.45 Å and 8 Sr at 3.37 to 3.64 Å", "Sb": "7 Sr at 3.29 to 3.38 Å"}, "lowest_mixture_of_other_formulas": [{"formula": "Sr3Sb2", "space_group": "Pnma", "share_of_atoms": 0.556, "formation_energy_eV_per_atom": -1.257, "structure_is_by_analogy": true}, {"formula": "SrGe", "space_group": "Cmcm", "share_of_atoms": 0.444, "formation_energy_eV_per_atom": -0.741, "structure_is_from": "the Materials Project"}], "energy_above_that_mixture_meV_per_atom": 66}, "notes_on_the_results": {"notes": ["The formation energy is relative to fcc Sr (ferromagnetic in r²SCAN+rVV10, unlike the real metal; the moments lower that metal by about 8 meV per Sr atom), diamond Ge and rhombohedral Sb.", "Spin–orbit coupling changes the gap by at most a third, and on average narrows the direct gaps by under a third of the least one, so the bands are taken not to be inverted by it. Its band edges weren't searched for again with spin–orbit coupling, so its gap with that may be too wide.", "In r²SCAN+rVV10, a gap as narrow as this crystal's is often half the real one, or less."]}, "run_times": {"relaxation_and_ground_state": ["The learned potential PET-MAD, first guess at the structure, which DFT may not use (18 atoms): 14 s on 4 vCPUs (AMD EPYC).", "r²SCAN+rVV10 single point (18 atoms, 16 k-points, spin-polarised): 45 s on 4 vCPUs (Intel Xeon).", "r²SCAN+rVV10 single point, 16 runs: from 13 s (18 atoms, 72 k-points, light settings) to 2.0 min (36 atoms, 72 k-points, spin-polarised) on 16 vCPUs, summing to 12 min.", "r²SCAN+rVV10 relaxation (18 atoms, 72 k-points, spin-polarised, 4 steps): 30 s on 16 vCPUs (Intel Xeon).", "r²SCAN+rVV10 single point with band energies, 4 runs (36 atoms, spin-polarised): from 33 s (12 k-points, bands at 13 k-points) to 6.7 min (72 k-points, bands at 91 k-points) on 16 vCPUs, summing to 15 min.", "r²SCAN+rVV10+SOC single point with band energies (36 atoms, 12 k-points, bands at 13 k-points): 4.0 min on 16 vCPUs (Intel Xeon).", "Together these used 8.4 vCPU-hours."]}}